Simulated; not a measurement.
{"formula": "Bi2OSF2", "space_group": "Pmc2_1", "property": "effective masses", "method": {"name": "r²SCAN+rVV10 without spin–orbit coupling or phonons, as the bare bands' conductivity masses, averaged over each edge's carriers at 300 K", "program": "The DFT code and BoltzTraP2 26.3.1", "known_error": "Without spin–orbit coupling, masses in compounds of Tl, Pb, Bi, Po or At can be far off, and in our tests on two lead chalcogenides were about four times the measured ones or more."}, "notes": ["A carrier's mass is the harmonic mean over directions.", "The distance to the next band is the least at one k-point, among the states within 0.1 eV of the edge.", "Spin–orbit coupling on its heavy atoms can change the masses markedly.", "Coordinates of k are in the reciprocal axes of the conventional cell.", "The remaining notes are on the crystal's structure and ground state.", "Without spin–orbit coupling, the gap in r²SCAN+rVV10 of a compound of Pb, Bi or Po can be far wider than the real one, as it is in PbTe and Bi₂Te₃.", "With spin–orbit coupling a gap in r²SCAN+rVV10 is usually too narrow, so it needn't be nearer the real one than the gap without."], "caution": "Some of these results are doubtful; see the notes after them.", "structure": {"cell": {"a": 3.779, "b": 7.599, "c": 7.126}, "sites": [["Bi", "2a", 0, 0.1112, 0], ["Bi", "2b", 0.5, 0.3586, 0.3828], ["O", "2a", 0, 0.2002, 0.2902], ["S", "2b", 0.5, 0.1066, 0.6351], ["F", "2a", 0, 0.4381, 0.5828], ["F", "2b", 0.5, 0.3099, 0.0311]], "relaxed_in": "r²SCAN+rVV10", "starting_structure": "a calculated one from the Alexandria database"}, "values": {"electron_mass_mₑ": 0.74, "electron_masses_by_direction_mₑ": {"along a": 0.37, "along b": 1.2, "along c": 2.1}, "electron_density_of_states_mass_mₑ": 1.9, "effective_density_of_conduction_states_at_300_K_per_cm3": 6.6e+19, "conduction_bottom_at": "near k = (0, 0.4, 0)", "distance_to_the_next_conduction_band_eV": 0.0, "hole_mass_mₑ": 1.6, "hole_masses_by_direction_mₑ": {"along a": 0.85, "along b": 2.5, "along c": 3.8}, "hole_density_of_states_mass_mₑ": 2.8, "effective_density_of_valence_states_at_300_K_per_cm3": 1.2e+20, "valence_top_at": "near k = (0, 0.5, 0.2)", "distance_to_the_next_valence_band_eV": 0.01}, "ground_state": {"method": "r²SCAN+rVV10", "program": "dft", "energy_above_hull_meV_per_atom": 64, "magnetic_order": "none"}, "notes_on_the_results": {"notes": ["HSE06 puts the valence top at zone-boundary point k = (0, 0.5, 0), so the holes' masses may differ from these."]}, "run_times": {"this_property": ["r²SCAN+rVV10 single point with band energies, 6 runs (12 atoms, 54 k-points): from 8 s (bands at 60 k-points) to 19 s (bands at 320 k-points) on 16 vCPUs (AMD EPYC), summing to 98 s.", "r²SCAN+rVV10 single point with band energies (12 atoms, 54 k-points, bands at 2 k-points): 9 s on 4 vCPUs (AMD EPYC).", "BoltzTraP2, band interpolation and Boltzmann transport (12 atoms, 4 bands, 793 irreducible k-points): 27 s on 4 vCPUs (AMD EPYC).", "Together these used 29 vCPU-minutes."]}}